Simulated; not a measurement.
{"formula": "Sr4SbAsN", "space_group": "Cmcm", "property": "orbital make-up of the electronic states", "method": {"name": "r²SCAN+rVV10, with Löwdin's projections of the states", "program": "our DFT code", "known_error": "In our tests on 61 crystals, our DFT code and VASP agreed within 0.05 eV on a centre and 1 point on a share nine times in ten, but another choice of orbitals often changes a share by 10 to 60% of itself, and typically moves a centre by 0.1 eV, or by 0.3 for an early metal's d and 0.7 for a metal's p."}, "notes": ["Our DFT code projects the states on free atoms' orbitals, made orthogonal by Löwdin's method, and our own script averages over energy, so counts and shares are approximate.", "A shell's centre is the mean energy of the middle 80% of its filled states, over all its element's atoms, and its marks are the means around their 10% and 90% points. Its count includes its share of the bonds, so a formally empty shell has one too.", "What a shell has below the lowest energy that is counted, as in the 2s bands of N, O and F, is left out, so its count can be short.", "Energies are from the Fermi level, and states are counted down to −12 eV, or −17 for Sb 5s and As 4s. A shell may have gaps between its marks, so its centre is a mean and needn't be a level. Weight in a distant band can pull a mark far out, and the centre too.", "Densities of states are of both spins, and are converged to about 5%, except beside narrow peaks and in dips. Those at the Fermi level are averaged over about 0.1 eV, so beside a steep edge they take in its tail.", "The rest of the states lies in shells that aren't named, such as most elements' outer s, or in no orbital, as between the atoms. Most metals' empty p shells aren't projected on, so their neighbours' counts and shares take in part of that weight.", "The empty d shell of Sr is projected on for the shares, and not for the counts.", "The d shell of Sr is wide enough to take in part of the neighbours' states, so its weight at the Fermi level can be too high.", "These states are calculated without spin–orbit coupling, which would split Sb 5p.", "The remaining notes are on the crystal's structure and ground state.", "r²SCAN+rVV10 can give a metal moments that are too large, or that the real one lacks, and can choose the wrong order."], "caution": "The crystal's structure or ground state is in some doubt; see the notes after the results.", "structure": {"cell": {"a": 7.024, "b": 16.644, "c": 7.036}, "sites": [["Sr", "4c", 0, 0.0779, 0.25], ["Sr", "4c", 0, 0.4133, 0.25], ["Sr", "8d", 0.25, 0.25, 0], ["Sb", "4c", 0, 0.6097, 0.25], ["As", "4c", 0, 0.884, 0.25], ["N", "4c", 0, 0.2502, 0.25]], "relaxed_in": "r²SCAN+rVV10", "starting_structure": "a calculated one from the Alexandria database"}, "values": {"filled_shells": {"Sb 5s": {"electrons_per_atom": 1.8, "centre_eV": -7.83, "lower_mark_eV": -8.0, "upper_mark_eV": -7.7}, "Sb 5p": {"electrons_per_atom": 4.8, "centre_eV": -0.88, "lower_mark_eV": -1.9, "upper_mark_eV": -0.3}, "As 4s": {"electrons_per_atom": 1.8, "centre_eV": -8.89, "lower_mark_eV": -9.0, "upper_mark_eV": -8.8}, "As 4p": {"electrons_per_atom": 4.8, "centre_eV": -0.72, "lower_mark_eV": -1.7, "upper_mark_eV": -0.2}, "N 2p": {"electrons_per_atom": 4.6, "centre_eV": -1.22, "lower_mark_eV": -2.1, "upper_mark_eV": -0.4}}, "states_at_the_fermi_level_per_eV_per_atom": 0.49, "mean_states_per_eV_per_atom_in_ranges_from_the_fermi_level": {"−1.5 to 0 eV": 1.19, "−0.3 to 0 eV": 0.81, "0 to 0.3 eV": 0.35, "0 to 1.5 eV": 0.096}, "shares_at_the_fermi_level_percent": {"N 2p": 29, "As 4p": 26, "Sb 5p": 24, "Sr 4d": 17, "the rest": 4}, "states_at_the_fermi_level_per_eV_per_atom_of_its_element": {"Sr 4d": 0.14, "Sb 5s": 0.004, "Sb 5p": 0.82, "As 4s": 0.003, "As 4p": 0.9, "N 2p": 1.01}}, "ground_state": {"method": "r²SCAN+rVV10", "program": "our DFT code", "energy_above_hull_meV_per_atom": 99, "magnetic_order": "ferromagnetic", "kind_of_order_is_decided_in_this_method": false}, "notes_on_the_results": {"notes": ["Within 1.5 eV of the Fermi level the density of states, per eV and atom and averaged over about 0.1 eV, is highest (2.15) at −0.65 eV. It stays above half of that from −1.03 to −0.28 eV. Within 1.5 eV of the Fermi level it is lowest (0.000) at +1.30 eV.", "The remaining notes are on the crystal's structure and ground state.", "The magnetic order is undecided, since the lowest states are too close to rank with confidence."]}, "run_times": {"this_property": ["Our DFT code, r²SCAN+rVV10 single point with density of states, 2 runs (14 atoms, 180 k-points, 10×10×10 k-mesh for the density of states, spin-polarised): 88 s to 3.4 min each on 16 vCPUs.", "Of these, the runs added for the analysis of the shells (methods run: r²SCAN+rVV10) used 55 vCPU-minutes.", "Of these, the runs added for the analysis of the Fermi level (methods run: r²SCAN+rVV10) used 23 vCPU-minutes.", "A calculation may also rest on runs that weren't added for it."]}}